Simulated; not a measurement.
{"formula": "CaPtO3", "space_group": "Cmcm", "property": "the elastic constants, and the bulk, shear and Young's moduli", "method": {"name": "small strains, starting from the crystal as relaxed in r²SCAN+D4", "program": "our DFT code", "run_in": "r²SCAN+D4", "as_run": ["Our DFT code strained the relaxed crystal, in r²SCAN+D4."], "in_general": "The cell is strained slightly along each independent direction, its atoms are relaxed, and the elastic constants are read from the stresses, in the ground state's own method and magnetic order. The moduli are Hill's means for a dense polycrystal at 0 K. They say how a perfect crystal gives at first, and nothing of when it yields or breaks. Our DFT code, VASP or ABINIT gives the forces and stresses, and our own scripts fit the constants to them. Outside our DFT code they also relax the atoms, and they correct VASP's stress for its cutoff."}, "notes": ["Our DFT code strained the relaxed crystal, in r²SCAN+D4."], "values": {"bulk_modulus_in_GPa": 173, "shear_modulus_in_GPa": 82, "Young's_modulus_in_GPa": 213}, "structure": {"cell": {"a": 3.135, "b": 9.854, "c": 7.335}, "sites": [["Ca", "4c", 0, 0.2493, 0.25], ["Pt", "4a", 0, 0, 0], ["O", "4c", 0, 0.9166, 0.25], ["O", "8f", 0, 0.3716, 0.5474]], "relaxed_in": "r²SCAN+D4", "starting_structure": "a measured one from the Crystallography Open Database"}, "notes_on_the_results": {"notes": ["Elastic constants in GPa (atoms relaxed under strains of about 1%, x along a and y in the plane of a and b): C₁₁ = 379, C₁₂ = 105, C₁₃ = 72.0, C₂₂ = 234, C₂₃ = 133, C₃₃ = 341, C₄₄ = 73.9, C₅₅ = 51.7, C₆₆ = 96.9.", "A polycrystal, by Hill's mean: bulk modulus 173 GPa, shear modulus 82.2 GPa, Young's modulus 213 GPa, Poisson's ratio 0.30.", "A scan of these strained cells with the program dftd4 found no sharp step in D4."]}, "run_times": {"this_calculation": ["Our DFT code, r²SCAN+D4 relaxation in a fixed cell for the elastic constants, 6 runs (10 atoms, 162 k-points): from 8 s to 22 s (both of those: 4 steps) on 16 vCPUs, summing to 71 s.", "Our DFT code, r²SCAN+D4 relaxation in a fixed cell for the elastic constants (10 atoms, 162 k-points, 1 step): 8 s on 4 vCPUs (AMD EPYC).", "dftd4, D4 dispersion coefficients under strain (10 atoms): 1 s on 4 vCPUs (AMD EPYC).", "Together these used 20 vCPU-minutes."]}}